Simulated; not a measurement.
{"formula": "Ag2MgGeSe4", "space_group": "I-4", "property": "surface energy and band edges", "of": {"face": "(1 0 1)", "terminations": ["Se, with Mg at 0.50 Å beneath it as cut", "Ag, with Se at 0.78 Å and Ag at 1.32 Å beneath it as cut"]}, "method": {"name": "r²SCAN+rVV10 on a slab", "program": "dft"}, "notes": ["The cut breaks 7.8 Ag–Se (2.62 to 2.67 Å) and 2.6 Mg–Se (2.56 Å) bonds per nm², for the two new faces together.", "The slab's two sides differ, so its energy and stress are their means, and any pair of numbers is in the order of the terminations.", "The slab is bare and stoichiometric. A learned potential (PET-OMat) chose its cut.", "The remaining notes are on the crystal's structure and ground state.", "r²SCAN+rVV10 puts Cu's and Ag's filled d levels too high, so such a compound's gap is typically 0.6 to 1.1 eV too narrow, and can close."], "caution": "Some of these results are doubtful; see the notes after them.", "values": {"mean_surface_energy_J_per_m2": null, "ionisation_energy_eV": null, "electron_affinity_eV": null}, "structure": {"cell": {"a": 5.997, "c": 11.311}, "sites": [["Ag", "2a", 0, 0, 0], ["Ag", "2c", 0, 0.5, 0.25], ["Mg", "2b", 0, 0, 0.5], ["Ge", "2d", 0, 0.5, 0.75], ["Se", "8g", 0.2252, 0.2665, 0.63]], "relaxed_in": "r²SCAN+rVV10", "starting_structure": "a calculated one from the Alexandria database", "slab": {"atoms": 32, "thickness_A": 21.2, "surface_cell": {"a": 6.0, "b": 7.07, "gamma": 115.1}}}, "ground_state": {"method": "r²SCAN+rVV10", "program": "dft", "energy_above_hull_meV_per_atom": 29, "magnetic_order": "none"}, "notes_on_the_results": {"notes": ["As cut, the slab seems to have an electric field inside, from a polar cut or from charge that passes between its sides, and it wasn't relaxed. Another termination of this face needn't have one. Such a field tilts a slab's levels, and makes its energy depend on its thickness. So its figures are unreliable, and none is given as a value."], "on_the_method": {"known_error": "None applies, since it gives no value."}}, "run_times": {"this_property": ["The learned potential PET-OMat, first guess at the structure, which DFT may not use (8 atoms): 7 s on 4 vCPUs (AMD EPYC).", "The learned potential PET-OMat, screening and relaxations of candidate slabs, 5 runs (at most 128 atoms): from 73 s (1 face) to 7.9 min (14 faces) on 16 vCPUs (AMD EPYC), summing to 14 min.", "r²SCAN+rVV10 single point, 35 runs: from 12 s (16 atoms, 96 k-points) to 7.4 min (96 atoms, 28 k-points, cell with vacuum) on 16 vCPUs (AMD EPYC), summing to 61 min.", "r²SCAN+rVV10 single point, 6 runs: from 17 s (8 atoms, 128 k-points) to 49 s (16 atoms, 80 k-points) on 4 vCPUs (AMD EPYC), summing to 2.9 min.", "r²SCAN+rVV10 relaxation in a fixed cell, 7 runs (cell with vacuum): from 55 s (32 atoms, 8 k-points, 7 steps) to 4.6 min (80 atoms, 6 k-points, 9 steps) on 16 vCPUs (AMD EPYC), summing to 16 min.", "r²SCAN+rVV10 single point with band energies, 3 runs (cell with vacuum): from 1.9 min (48 atoms, 16 k-points, bands at 20 k-points) to 4.1 min (80 atoms, 12 k-points, bands at 14 k-points) on 16 vCPUs (AMD EPYC), summing to 8.0 min.", "r²SCAN+rVV10 single point with band energies, 2 runs (8 atoms, bands at 1 k-point): 9 s (75 k-points) and 11 s (5×5×5 k-mesh) on 4 vCPUs (AMD EPYC).", "HSE06 single point with band energies (8 atoms, 75 k-points, bands at 2 k-points): 35 s on 16 vCPUs (AMD EPYC).", "HSE06 single point (32 atoms, 6 k-points, cell with vacuum): 17 min on 16 vCPUs (AMD EPYC).", "Together these used 31 vCPU-hours.", "These runs were for 9 cuts of its faces together."]}}